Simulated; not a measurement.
{"formula": "GdZn3", "space_group": "Cmcm", "property": "Mössbauer parameters", "of": {"nucleus": "155Gd"}, "method": {"name": "r²SCAN", "program": "dft", "known_error": "In our tests its isomer shifts missed 17 measured ones by 0.02 mm/s on average, of a range of 0.7."}, "notes": ["The parameters are for atoms at rest. Velocities are for the γ ray of 86.5 keV. The coupling is eQVzz, for the ground level's tabulated quadrupole moment Q of +1270 mb (Stone, IAEA, INDC(NDS)-0833, 2021).", "The isomer shift is against a source in SmPd₃, from the density at the nucleus by a straight line that is fitted to the measured shifts of 17 sites. Thirteen of those sites are in closely related silicides, and none is in an oxide. In our tests on three metals, Vzz was 0.4 to 1.6 times the measured one.", "Spin–orbit coupling is left out, which can move the gradients at and beside Gd. In our tests it moved some heavy elements' by next to nothing, and Bi's in Bi₂Se₃ by over half.", "The gradients are those of the magnetic state, whose order, uneven filling of the orbitals or slight distortion can give a site a gradient or an asymmetry that the structure's symmetry forbids.", "The remaining notes are on the crystal's structure and ground state.", "r²SCAN can choose the wrong magnetic order in a metal."], "caution": "The crystal's structure or ground state is in some doubt; see the notes after the results.", "structure": {"cell": {"a": 4.41, "b": 10.125, "c": 6.56}, "sites": [["Gd", "4c", 0, 0.092, 0.25], ["Zn", "4c", 0, 0.7951, 0.25], ["Zn", "8f", 0, 0.3777, 0.0598]], "relaxed_in": "r²SCAN", "starting_structure": "a calculated one from the Open Quantum Materials Database"}, "values": {"sites": {"Gd": {"isomer_shift_mm_per_s": 0.43, "quadrupole_coupling_mm_per_s": 2.11, "Vzz_1e21_V_per_m2": 4.79, "asymmetry": 0.64, "Vzz_axis": "along c"}}}, "ground_state": {"method": "r²SCAN", "program": "dft", "energy_above_hull_meV_per_atom": 0, "magnetic_order": "ferromagnetic"}, "notes_on_the_results": {"notes": ["No hyperfine field is given, since in our tests at Eu and Gd its contact part was 3 to 8 times the whole measured field.", "The remaining notes are on the crystal's structure and ground state.", "The crystal's relaxation began in space group Pnma with 16 atoms in the primitive cell, and ended within 0.03 Å of the higher symmetry of space group Cmcm.", "Learned potentials relaxed some other structures of this formula and put them higher, and DFT didn't calculate them, so one may still be lower."]}, "run_times": {"this_property": ["r²SCAN single point with electric field gradients, 2 runs (16 atoms, spin-polarised): 60 s (320 k-points) and 1.7 min (660 k-points) on 16 vCPUs (AMD EPYC)."]}}